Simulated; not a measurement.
{"formula": "LaPt7Sb2P2", "space_group": "I4/mmm", "property": "optical response and colour of a metal", "method": {"name": "r²SCAN", "program": "dft", "known_error": "In our tests on 21 metals, its reflectance near 633 nm missed the measured one by 4 percentage points in the median, but by 19 to 28 in copper, TiN and AuAl₂, and in an earlier test by 38 in VN."}, "notes": ["The spectrum is that of independent particles, without local fields or spin–orbit coupling. The free electrons' damping isn't calculated, but taken as 0.1 eV. The transitions between bands are smeared by 0.1 eV, and their lifetimes, which would smooth peaks and dips, are left out.", "A reflectance is a flat surface's at normal incidence, and the colour is that of its mirror reflection in daylight. They and ε are means over polarisations. The film is free-standing and has that mean ε, and the sunlight is AM1.5G. The sphere is far smaller than the wavelength, and a value for a range is a mean over photon energy. The dip is the lowest clear local minimum from 390 to 750 nm, and its place is only rough.", "r²SCAN misplaces the f levels of La, so the transitions from or to them are unreliable.", "The lowest plasmon is taken as the first energy at which ε₁ rises through zero with an ε₂ under 2, or under 5 if that zero is sharp. The strongest peak of energy loss can lie far higher. Over 8 eV ε₁ often grazes zero, so the plasmon can be many eV wide, and another zero could have counted. Its energy hasn't been tested against measurement."], "structure": {"cell": {"a": 3.978, "c": 29.834}, "sites": [["La", "2a", 0, 0, 0], ["Pt", "2b", 0, 0, 0.5], ["Pt", "4e", 0, 0, 0.3019], ["Pt", "8g", 0, 0.5, 0.0794], ["Sb", "4e", 0, 0, 0.2121], ["P", "4e", 0, 0, 0.3786]], "relaxed_in": "r²SCAN", "starting_structure": "a calculated one from the Alexandria database"}, "values": {"unscreened_plasma_energy_of_free_electrons_eV": 3.98, "least_unscreened_plasma_energy_over_polarisations_eV": 3.41, "polarisation_of_plasmon_and_onset": "across c", "lowest_plasmon_eV": 15.71, "interband_onset_eV": null, "reflectance_percent": {"450 nm": 58, "550 nm": 55, "633 nm": 57, "650 nm": 57}, "permittivity_at_633_nm": {"ε1": -2.5, "ε2": 22}, "dip_in_reflectance": {"wavelength_nm": 500, "reflectance_percent": 50}, "interband_ε2": {"0.5 eV": 65, "0.75 eV": 36, "1 eV": 47, "1.25 eV": 43, "1.5 eV": 28, "2 eV": 22, "3 eV": 14, "5 eV": 6.9}, "plasmonic_quality_−ε1/ε2_at_633_nm": 0.11, "colour_CIELAB": {"L*": 79, "a*": 4, "b*": -1, "C*": 4}, "sunlight_absorbed_by_an_opaque_piece_percent": 39, "daylight_through_a_10_nm_film_percent": 23, "width_of_hyperbolic_range_eV": 0.0, "absorption_of_a_small_sphere_in_water_um2_per_um3": {"400 to 700 nm": 14, "700 to 1350 nm": 4.3}, "mean_interband_ε2_from_800_to_2500_nm": 42}, "ground_state": {"method": "r²SCAN", "program": "dft", "energy_above_hull_meV_per_atom": 122, "magnetic_order": "none"}, "notes_on_the_results": {"notes": ["The free electrons' plasma energy is 3.98 eV (4.2 across c and 3.4 along c). The plasmon is given for light polarised across c, where the crystal conducts best. That polarisation's ε₁ first rises through zero at 0.91 eV, but with an ε₂ of 50 that is too damped to count as a plasmon. The lowest zero that is sharp, or has little loss, is the plasmon at 15.71 eV.", "Up to 8 eV, the mean ε₂ of the transitions between bands has a local peak of 50 at 1.1 eV. For light polarised across c, the ε₂ of the transitions between bands is already over 1 at 0.3 eV, the lowest energy that is looked at, so no onset is given. A clear window, in which it stays under 1 just above the plasmon, is looked for only where the plasmon lies under 5 eV.", "At 633 nm, by axis, ε is −4.0 + 25i across c and 0.41 + 17i along c. Depending on the polarisation, it reflects 60% across c and 50% along c, a contrast of 10 points.", "The absorption of a small sphere of it in water has no strong, clear peak between 0.5 and 5 eV, but rises to 71 μm² per μm³ by 5 eV. The sphere's plasmon needs ε₁ near −3.5 and a small ε₂.", "From 2.18 eV to 4.04 eV, ε₁ is negative for one polarisation and positive for another, and that is the widest of several such stretches. But to count as hyperbolic it has to be larger in size than ε₂ in both, and no such range is 0.05 eV wide. Within that stretch it comes nearest at 2.73 eV, where ε is −10 + 20i across c and 6.7 + 14i along c."]}, "run_times": {"this_property": ["r²SCAN single point with independent-particle optics (12 atoms, 256 k-points, 128-point k-mesh for the optics, 206 bands, k·p interpolation between the k-points): 3.8 min on 4 vCPUs (Intel Xeon)."]}}